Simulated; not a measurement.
{"formula": "BP", "space_group": "F-43m", "property": "a dopant's or impurity's charge states, levels and formation energy", "of": {"defect": "interstitial W"}, "series": ["Guests between the atoms in BP (F-43m)", "W between the atoms in different crystals"], "results": {"r²SCAN": {"method": {"name": "r²SCAN supercell at one k-point, searched from several starting structures in PBEsol, corrected for its size, and set against HSE06's band edges, with the energies of the states that are stable or nearly so from a larger supercell of 128 atoms at four k-points", "program": "VASP 6.6.1 for the supercells and the alignment of the band edges, and our DFT code for the host's permittivities, gap in HSE06 and competing phases, with our own scripts for the search, the relaxations and the size correction", "known_error": "As it's run here, against 10 measured levels of interstitials (all in Si or Ge), this method was 0.08 eV off on average, or 7% of the gap (18% at worst), where guessing mid-gap is 27% off. Any that it didn't find in the gap (2) count as at its edge. That passed our mark. As it's run here, against 33 measured levels of 4d and 5d metals on a site (21 in Si or Ge), this method was 0.18 eV off on average, or 14% of the gap (35% at worst), and mostly too high, where guessing mid-gap is 26% off. Any that it didn't find in the gap (5) count as at its edge. That passed our mark. The tests of the method as it's run here weren't blind: the calculation, and our rules for which values count, were refined after results on those cases had been seen, though nothing was fitted to them. Formation energies were checked only for 8 interstitial 3d metals in Si, and were 0.43 eV (16%) from measured ones on average, and mostly too low.", "formation_energies": "They are VASP's, all lowered by 0.07 eV, which is our DFT code's difference from it on single points at a charge of 0, each with its own elements. That is because VASP's PAW files here are lighter."}, "values": {"host_band_gap_in_HSE06_eV": 1.96, "stable_charges": [2, 1, 0], "transition_levels": [{"charges": "+2/+1", "above_valence_band_eV": 0.35, "below_conduction_band_eV": 1.61}, {"charges": "+1/0", "above_valence_band_eV": 0.8, "below_conduction_band_eV": 1.16}], "formation_energy_with_fermi_level_at_valence_band_top_eV": {"+3": 6.93, "+2": 6.21, "+1": 6.56, "0": 7.36, "-1": 9.41}, "formation_energy_with_fermi_level_in_mid_gap_eV": 7.36, "growth_for_these_energies": {"favours_the_defect": "most", "chemical_potentials_from_elements_at_0_K_eV": {"W": -0.32}, "in_equilibrium_with": ["solid WB from the Materials Project", "solid WP (structure by analogy)"]}, "unpaired_electrons": {"+2": 0, "+1": 1, "0": 0}, "capture_of_a_carrier": {"check_of_the_relaxation_energy": {"method": "r²SCAN in VASP, on its own structures, corrected for each cell's size", "in_the_first_supercell_at_one_k_point_eV": 0.33, "in_128_atoms_with_four_k_points_eV": 0.22, "note": "If the defect's level is nearly degenerate, those four can hide a real Jahn–Teller distortion, and that cell's value may itself be too low."}, "doubt": "In r²SCAN a larger supercell with four k-points makes the relaxation energy 33% lower. If the defect's level is nearly degenerate, those four can hide a real Jahn–Teller distortion, and that cell's value may itself be too low. Neither cell's value is known to be right. This capture's own is the first cell's, so it and the distance, Huang–Rhys factor, barrier and emission that go with it can't be trusted. The zero-phonon line doesn't depend on it.", "charge_before": 1, "captures": "electron", "zero_phonon_line_eV": 1.16, "relaxation_energy_eV": 0.33, "mean_phonon_energy_meV": 29, "huang_rhys_factor": null, "classical_barrier_to_nonradiative_capture_eV": null, "emission_peak_if_radiative_eV": null, "emission_width_at_300_K_eV": null}}, "bader_charges": {"method": "Bader's partition of r²SCAN's density in our DFT code, on VASP's structures and spins, in units of e. They are usually much smaller than formal charges.", "by_the_cell's_charge": {"+2": {"guest": 0.89, "nearest_neighbours": [{"element": "B", "count": 4, "mean_charge": 0.26, "in_the_perfect_crystal": 0.68}, {"element": "P", "count": 6, "mean_charge": -0.74, "in_the_perfect_crystal": -0.68}]}, "+1": {"guest": 0.8, "nearest_neighbours": [{"element": "B", "count": 4, "mean_charge": 0.29, "in_the_perfect_crystal": 0.68}, {"element": "P", "count": 6, "mean_charge": -0.76, "in_the_perfect_crystal": -0.68}]}, "0": {"guest": 0.75, "nearest_neighbours": [{"element": "B", "count": 4, "mean_charge": 0.4, "in_the_perfect_crystal": 0.68}, {"element": "P", "count": 6, "mean_charge": -0.79, "in_the_perfect_crystal": -0.68}]}}}, "second_code": {"method": "Our DFT code repeated the stable states in r²SCAN as single points on VASP's structures and spins, with its own PAW files and its own energies of the elements. It then searched each for a lower electronic state, with the spin free and the atoms held. The structures, the band edges, any change in a larger supercell and any hydrogen-like estimate are taken from the first calculation, so those aren't checked.", "levels_above_valence_band": {"(+2/+1)": {"VASP_eV": 0.35, "dft_eV": 0.35, "difference_as_percent_of_the_gap": 0.0}, "(+1/0)": {"VASP_eV": 0.8, "dft_eV": 0.8, "difference_as_percent_of_the_gap": 0.0}}, "formation_energy_from_the_elements_in_mid_gap": {"VASP_eV": 7.11, "dft_eV": 7.04, "difference_as_percent": -1.0}, "search_by_charge": {"+2": "It found no state more than 0.05 eV lower.", "+1": "It found no state more than 0.05 eV lower.", "0": "It found no state more than 0.05 eV lower."}}, "g0w0": {"method": "Our DFT code ran G₀W₀ from r²SCAN, without spin–orbit coupling, on the host's own cell, with a k-mesh of 5×5×5, and on the defect's closed shells, with the supercell's 54 sites and one k-point. A closed shell's quasiparticle gives the level with the atoms held, and our own code corrects that for the cell's size, taking its charge as a point. VASP's energy of the relaxation that follows is added where an electron leaves, and subtracted where one arrives. A level that takes several electrons at once is the mean of its steps. These levels weren't converged in the cell's size or checked against measurements, and a d or f level can depend strongly on the functional from which G₀W₀ starts.", "host's_gap_eV": 2.15, "levels": {"(+2/+1)": {"r²SCAN's_level_as_percent_of_HSE06's_gap": 18, "G₀W₀'s_level_above_its_valence_band_eV": 0.3, "as_percent_of_its_gap": 14, "steps": [{"from_charge": 2, "to_charge": 1, "G₀W₀'s_level_with_the_atoms_held_eV": 0.44, "r²SCAN's_relaxation_energy_eV": 0.08, "change_in_a_larger_supercell_eV": -0.06}]}, "(+1/0)": {"r²SCAN's_level_as_percent_of_HSE06's_gap": 41, "G₀W₀'s_level_above_its_valence_band_eV": 0.88, "as_percent_of_its_gap": 41, "steps": [{"from_charge": 0, "to_charge": 1, "G₀W₀'s_level_with_the_atoms_held_eV": 0.65, "r²SCAN's_relaxation_energy_eV": 0.22, "change_in_a_larger_supercell_eV": 0.01}]}}}}, "HSE06": {"method": {"name": "HSE06 supercell at one k-point, with the atoms relaxed from where r²SCAN left them after a search in PBEsol, and corrected for its size, with r²SCAN's changes of energy in a larger supercell of 128 atoms at four k-points", "program": "Our DFT code, after the semilocal runs in VASP 6.6.1, with our own scripts for the search, the relaxations and the size correction", "known_error": "As it's run here, against 9 measured levels of interstitials (all in Si or Ge), this method was 0.13 eV off on average, or 12% of the gap (28% at worst), where guessing mid-gap is 26% off. Any that it didn't find in the gap (2) count as at its edge. That missed our pass mark, since it lacked over a fifth of the levels. It gave no value for 1 more. As it's run here, against 33 measured levels of 4d and 5d metals on a site (21 in Si or Ge), this method was 0.12 eV off on average, or 10% of the gap (32% at worst), and mostly too high, where guessing mid-gap is 26% off. Any that it didn't find in the gap (6) count as at its edge. That passed our mark. The tests of the method as it's run here weren't blind: the calculation, and our rules for which values count, were refined after results on those cases had been seen, though nothing was fitted to them."}, "values": {"host_band_gap_eV": 1.96, "stable_charges": [2, 1, 0], "transition_levels": [{"charges": "+2/+1", "above_valence_band_eV": 0.25, "below_conduction_band_eV": 1.71}, {"charges": "+1/0", "above_valence_band_eV": 0.75, "below_conduction_band_eV": 1.21}], "capture_of_a_carrier": {"check_of_the_relaxation_energy": {"method": "r²SCAN in VASP, on its own structures, corrected for each cell's size", "in_the_first_supercell_at_one_k_point_eV": 0.33, "in_128_atoms_with_four_k_points_eV": 0.22, "note": "If the defect's level is nearly degenerate, those four can hide a real Jahn–Teller distortion, and that cell's value may itself be too low."}, "doubt": "In r²SCAN a larger supercell with four k-points makes the relaxation energy 33% lower. If the defect's level is nearly degenerate, those four can hide a real Jahn–Teller distortion, and that cell's value may itself be too low. Neither cell's value is known to be right. This capture's own is the first cell's, so it and the distance, Huang–Rhys factor, barrier and emission that go with it can't be trusted. The zero-phonon line doesn't depend on it.", "charge_before": 1, "captures": "electron", "zero_phonon_line_eV": 1.21, "relaxation_energy_eV": 0.3, "mean_phonon_energy_meV": 28, "huang_rhys_factor": null, "classical_barrier_to_nonradiative_capture_eV": null, "emission_peak_if_radiative_eV": null, "emission_width_at_300_K_eV": null}}}, "DD-RSH-CAM": {"method": {"name": "DD-RSH-CAM supercell at one k-point, with the atoms relaxed from where r²SCAN left them after a search in PBEsol, and corrected for its size, with r²SCAN's changes of energy in a larger supercell of 128 atoms at four k-points", "program": "Our DFT code, after the semilocal runs in VASP 6.6.1, with our own scripts for the search, the relaxations and the size correction", "known_error": "As it's run here, against 9 measured levels of interstitials (all in Si or Ge), this method was 0.23 eV off on average, or 20% of the gap (54% at worst), and mostly too high, where guessing mid-gap is 26% off. Any that it didn't find in the gap (2) count as at its edge. That missed our pass mark, since it lacked over a fifth of the levels. It gave no value for 1 more. As it's run here, against 31 measured levels of 4d and 5d metals on a site (21 in Si or Ge), this method was 0.17 eV off on average, or 13% of the gap (32% at worst), and mostly too high, where guessing mid-gap is 25% off. Any that it didn't find in the gap (6) count as at its edge. That passed our mark. It gave no value for 2 more. The tests of the method as it's run here weren't blind: the calculation, and our rules for which values count, were refined after results on those cases had been seen, though nothing was fitted to them."}, "values": {"host_band_gap_eV": 1.95, "stable_charges": [2, 1, 0], "transition_levels": [{"charges": "+2/+1", "above_valence_band_eV": 0.25, "below_conduction_band_eV": 1.7}, {"charges": "+1/0", "above_valence_band_eV": 0.76, "below_conduction_band_eV": 1.2}], "capture_of_a_carrier": {"check_of_the_relaxation_energy": {"method": "r²SCAN in VASP, on its own structures, corrected for each cell's size", "in_the_first_supercell_at_one_k_point_eV": 0.33, "in_128_atoms_with_four_k_points_eV": 0.22, "note": "If the defect's level is nearly degenerate, those four can hide a real Jahn–Teller distortion, and that cell's value may itself be too low."}, "doubt": "In r²SCAN a larger supercell with four k-points makes the relaxation energy 33% lower. If the defect's level is nearly degenerate, those four can hide a real Jahn–Teller distortion, and that cell's value may itself be too low. Neither cell's value is known to be right. This capture's own is the first cell's, so it and the distance, Huang–Rhys factor, barrier and emission that go with it can't be trusted. The zero-phonon line doesn't depend on it.", "charge_before": 1, "captures": "electron", "zero_phonon_line_eV": 1.2, "relaxation_energy_eV": 0.27, "mean_phonon_energy_meV": 29, "huang_rhys_factor": null, "classical_barrier_to_nonradiative_capture_eV": null, "emission_peak_if_radiative_eV": null, "emission_width_at_300_K_eV": null}}}}, "agreement": "The functionals r²SCAN, HSE06 and DD-RSH-CAM agree that this defect can turn positive (a donor level), and that it is stable at a charge of +2, +1 and 0. A level counts here however deep it is, and needn't dope the crystal. Of the levels that can be compared, (+2/+1) differs most: r²SCAN, HSE06 and DD-RSH-CAM put it 18%, 13% and 13% of the way up their gaps, and differ by 5% of the gap. These results aren't independent: the hybrids start from r²SCAN's structures and spins, or from each other's, and try no other charge, and r²SCAN takes HSE06's band edges.", "formation_energy_from_the_elements_in_mid_gap": {"about": "The guest comes from its element at 0 K, and any atom that it replaces returns to its own, so no compound limits their chemical potentials. The Fermi level is in the middle of HSE06's gap, and each method has its own lowest charge there. The elements have r²SCAN's structures and magnetic orders in each method, but for weak moments and moves worth under 0.05 eV, and any change that r²SCAN found in a larger supercell is added in each. Unless it's noted otherwise, the r²SCAN and rev-vdW-DF2 values are VASP's, shifted by our DFT code's difference from it on single points in r²SCAN. The HSE06 value comes from the same code and supercells as its levels, with no dispersion forces. The rev-vdW-DF2 value comes from single points in VASP on r²SCAN's structures and spins, at each charge within 0.5 eV of the lowest in r²SCAN. HSE06's and rev-vdW-DF2's formation energies haven't been checked against measurements. HSE06's value rests on elemental W, and a hybrid is poorly suited to a metal with partly filled d bands.", "r²SCAN": {"program": "VASP, shifted towards our DFT code", "charge": 0, "energy_eV": 7.04}, "HSE06": {"program": "our DFT code", "charge": 0, "energy_eV": 7.09, "by_charge_with_fermi_level_at_valence_band_top_eV": {"+2": 6.09, "+1": 6.34, "0": 7.09}}, "rev-vdW-DF2": {"program": "VASP, shifted towards our DFT code", "charge": 0, "energy_eV": 6.91}, "agreement": {"on_the_sign": "they agree", "spread_eV": 0.18, "spread_as_percent_of_the_mean_size": 3}}, "explaining_quantities": {"about": "These are for the first supercell, and the charges that came out stable, except those whose energy is only an estimate. Each functional relaxes from the last one's structure, and stops once it's predicted to gain under 8 meV more (16 in r²SCAN, after its first step), so distances may be a few hundredths of an Å off its own minimum, or still the last one's. One k-point can split bonds that should be equal, by as much as 6% for a soft centre in a narrow gap, and so a splitting of that size doesn't show a real distortion. A guest's move off its site may be false too. Orbitals are Kohn–Sham ones at the supercell's one k-point, which misses the band edges, and count from that functional's own valence-band top with no correction for the cell's charge, so they aren't transition levels. The nearest atoms needn't all be bonded.", "host_band_edges_on_r²SCAN's_structure_with_the_mean_potentials_aligned": {"r²SCAN": {"valence_band_top_eV": 0.0, "conduction_band_bottom_eV": 1.44}, "HSE06": {"valence_band_top_eV": -0.38, "conduction_band_bottom_eV": 1.58}}, "host_static_permittivity_in_r²SCAN_principal_values": [8.8, 8.8, 8.8], "r²SCAN": {"moments_and_shares": "within VASP's atomic spheres", "by_charge": {"+2": {"no_atom_moved_in_this_functional": true, "nearest_atoms_Å": {"B": [2.08, 2.08, 2.11, 2.19], "P": [2.4, 2.4, 2.4, 2.48, 2.48, 2.49]}, "largest_move_of_a_host_atom_Å": 0.26, "the_cell's_moment_μB": 0, "highest_filled_orbital": {"eV": -0.2, "percent_on_the_guest": 36}, "lowest_empty_orbital": {"eV": 0.73, "percent_on_the_guest": 35}}, "+1": {"no_atom_moved_in_this_functional": true, "nearest_atoms_Å": {"B": [2.06, 2.07, 2.1, 2.2], "P": [2.41, 2.41, 2.42, 2.44, 2.44, 2.46]}, "largest_move_of_a_host_atom_Å": 0.23, "the_cell's_moment_μB": 1, "moment_on_the_guest_μB": 0.3, "highest_filled_orbital": {"eV": 0.53, "percent_on_the_guest": 36}, "lowest_empty_orbital": {"eV": 0.96, "percent_on_the_guest": 39}}, "0": {"nearest_atoms_Å": {"B": [2.08, 2.09, 2.15, 2.17], "P": [2.37, 2.39, 2.42, 2.44, 2.45, 2.48]}, "largest_move_of_a_host_atom_Å": 0.34, "the_cell's_moment_μB": 0, "highest_filled_orbital": {"eV": 0.44, "percent_on_the_guest": 41}, "lowest_empty_orbital": {"eV": 1.71, "percent_on_the_guest": 31}}}}, "HSE06": {"moments_and_shares": "Hirshfeld's and Voronoi's, in our DFT code", "by_charge": {"+2": {"nearest_atoms_Å": {"B": [2.07, 2.08, 2.1, 2.18], "P": [2.38, 2.38, 2.39, 2.48, 2.49, 2.5]}, "largest_move_of_a_host_atom_Å": 0.26, "the_cell's_moment_μB": 0, "highest_filled_orbital": {"eV": -0.19, "percent_on_the_guest": 19}, "lowest_empty_orbital": {"eV": 1.25, "percent_on_the_guest": 18}}, "+1": {"nearest_atoms_Å": {"B": [2.05, 2.05, 2.08, 2.21], "P": [2.4, 2.41, 2.42, 2.44, 2.44, 2.45]}, "largest_move_of_a_host_atom_Å": 0.22, "the_cell's_moment_μB": 1, "moment_on_the_guest_μB": 0.28, "highest_filled_orbital": {"eV": 0.58, "percent_on_the_guest": 20}, "lowest_empty_orbital": {"eV": 1.47, "percent_on_the_guest": 19}}, "0": {"nearest_atoms_Å": {"B": [2.07, 2.09, 2.16, 2.16], "P": [2.39, 2.39, 2.42, 2.43, 2.44, 2.47]}, "largest_move_of_a_host_atom_Å": 0.34, "the_cell's_moment_μB": 0, "highest_filled_orbital": {"eV": 0.52, "percent_on_the_guest": 22}, "lowest_empty_orbital": {"eV": 2.32, "percent_on_the_guest": 10}}}}, "DD-RSH-CAM": {"moments_and_shares": "Hirshfeld's and Voronoi's, in our DFT code", "by_charge": {"+2": {"nearest_atoms_Å": {"B": [2.07, 2.08, 2.11, 2.18], "P": [2.38, 2.39, 2.39, 2.48, 2.49, 2.49]}, "largest_move_of_a_host_atom_Å": 0.25, "the_cell's_moment_μB": 0, "highest_filled_orbital": {"eV": -0.21, "percent_on_the_guest": 18}, "lowest_empty_orbital": {"eV": 1.31, "percent_on_the_guest": 17}}, "+1": {"nearest_atoms_Å": {"B": [2.05, 2.05, 2.09, 2.2], "P": [2.4, 2.42, 2.42, 2.43, 2.44, 2.45]}, "largest_move_of_a_host_atom_Å": 0.22, "the_cell's_moment_μB": 1, "moment_on_the_guest_μB": 0.28, "highest_filled_orbital": {"eV": 0.53, "percent_on_the_guest": 19}, "lowest_empty_orbital": {"eV": 1.51, "percent_on_the_guest": 18}}, "0": {"nearest_atoms_Å": {"B": [2.07, 2.09, 2.16, 2.16], "P": [2.39, 2.39, 2.42, 2.43, 2.44, 2.46]}, "largest_move_of_a_host_atom_Å": 0.33, "the_cell's_moment_μB": 0, "highest_filled_orbital": {"eV": 0.47, "percent_on_the_guest": 21}, "lowest_empty_orbital": {"eV": 2.34, "percent_on_the_guest": 9}}}}}, "structure": {"host": {"relaxed_in": "r²SCAN", "relaxed_by": "our DFT code", "cell": {"a": 4.536}, "sites": [["B", "4a", 0, 0, 0], ["P", "4c", 0.25, 0.25, 0.25]], "starting_structure": "a measured one from the Crystallography Open Database"}, "defect_in_r²SCAN": {"supercell_vectors_Å": [[-6.804, 0.0, 6.804], [0.0, 6.804, 6.804], [-6.804, 6.804, 0.0]], "the_16_nearest_atoms_from_the_guest_by_charge_Å": {"+2": [["B", 0.98, -1.31, -1.28], ["B", -1.3, 0.99, -1.29], ["B", -1.3, -1.3, 1.04], ["B", 1.27, 1.26, 1.26], ["P", 2.39, 0.11, 0.12], ["P", 0.11, 2.4, 0.11], ["P", 0.09, 0.09, 2.4], ["P", -0.05, -0.05, -2.48], ["P", -2.48, -0.06, -0.04], ["P", -0.06, -2.49, -0.05], ["B", 3.39, 1.13, -1.15], ["B", 1.13, 3.39, -1.15], ["B", 3.39, -1.17, 1.15], ["B", -1.17, 3.39, 1.15], ["B", -1.17, 1.13, 3.41], ["B", 1.13, -1.17, 3.41]], "+1": [["B", -1.25, 1.06, -1.25], ["B", 1.1, -1.25, -1.23], ["B", -1.24, -1.27, 1.12], ["B", 1.27, 1.25, 1.28], ["P", 0.11, 2.4, 0.11], ["P", 2.41, 0.08, 0.09], ["P", 0.09, 0.08, 2.42], ["P", -0.01, -0.03, -2.44], ["P", -2.44, -0.04, -0.01], ["P", -0.03, -2.46, -0.01], ["B", 1.16, 3.41, -1.12], ["B", 1.16, 1.14, -3.41], ["B", -1.14, 3.41, 1.18], ["B", 3.42, 1.15, -1.13], ["B", -3.42, 1.14, 1.17], ["B", 3.42, -1.15, 1.17]], "0": [["B", -1.11, 1.28, -1.21], ["B", 1.33, -0.97, -1.29], ["B", -1.36, -1.3, 1.04], ["B", 1.18, 1.31, 1.25], ["P", -0.14, -2.37, 0.04], ["P", 0.12, 0.18, 2.38], ["P", -2.42, -0.03, -0.01], ["P", 0.05, 0.08, -2.44], ["P", 2.45, 0.05, -0.07], ["P", 0.01, 2.48, -0.02], ["B", 1.13, -3.35, 1.12], ["B", 1.16, -1.08, 3.4], ["B", -1.14, -3.37, -1.21], ["B", -1.12, -1.08, -3.44], ["B", -1.14, 1.2, 3.39], ["B", -3.41, 1.2, 1.12]]}}}, "notes": {"on all the methods": ["Charges from +4 to −2 were calculated, in a supercell of 54 atoms whose images lie 9.6 Å apart. There, at one mean-value k-point, away from Γ, VASP relaxed 78 defect structures with PBEsol, and then, with r²SCAN, the best at each charge that the defect held. A relaxation stops, often at its first step in the second functional, once it is predicted to gain under 4 meV more in the first or 8 meV in the second (16 after its first step), and that gain is counted. One that runs out of steps may have up to 50 meV left. The size correction (after Kumagai and Oba) uses a static permittivity of 8.8. Of the structures in PBEsol, 48 began from random places, at charges of +2, +1, 0 and −1. Where PBEsol left other forms near the best there, the lowest few were relaxed in r²SCAN too. That stage found no clearly lower state that is counted.", "Only its likeliest places and some random ones were calculated, so a lower one may have been missed.", "A guest that takes a host atom's site, and leaves that atom between the others, can count as this defect too, but the search often misses such forms. The values aren't compared with those of the two as separate defects, which may cost less.", "Only the nearest neighbours are listed, so longer bonds may be left out.", "Every value leaves out spin–orbit coupling, which in r²SCAN hardly changes the host's gap. It is strong in the 5d shell of W, so any level or spin that involves that shell is less sure.", "The host was relaxed with its symmetry kept. On a coarser k-mesh that both codes took, VASP's gap with the supercell's PAW files differs from our DFT code's in HSE06 by −0.009 eV (−0.5%), and in DD-RSH-CAM by +0.012 eV (+0.6%).", "DD-RSH-CAM's share of exact exchange comes from the electronic permittivity in r²SCAN, and wasn't made self-consistent. Fitted to the screening in the random-phase approximation on r²SCAN's bands, its inverse range is 1.42 Å⁻¹.", "The search can still miss a lower structure. In 91 settled defects of a random sample, twelve further random starting structures at each charge that they held lowered the least energy at some Fermi level by over 0.1 eV in 11, in r²SCAN's first supercell. The median of those falls was 0.4 eV (17% of the gap), and the largest 1.9 eV. Counting unstable charges too, 27 of 424 states fell by over 0.1 eV. This record's values include no such further random structures.", "To scale any error here, 0.1 eV is 5.1% of this crystal's gap in HSE06. The tests and other runs of ours that the methods' notes cite mostly used earlier builds of the programs."], "on r²SCAN": ["Aligned by the mean electrostatic potential, HSE06's valence-band top lies 0.38 eV below r²SCAN's, and its conduction-band bottom 0.14 eV above r²SCAN's, whose gap is 1.44 eV with the supercell's settings. Unless it is said below, a deep level stays put while those edges move, so its depth changes by that edge's shift.", "With r²SCAN, VASP also relaxed the states that are stable or nearly so in a larger supercell, of 128 atoms whose images lie 12.8 Å apart, and corrected them likewise. That changed their energies by −0.06 eV at +2, −0.13 eV at +1, −0.12 eV at 0 and −0.24 eV at −1. In that cell they and the perfect crystal were last relaxed with four k-points in place of one, which by itself changed their energies by up to 0.11 eV. The results include those changes, while the structures and the relaxation that follows a capture are the first cell's. Any other charge takes the change of the nearest one that was repeated. Counting from the valence-band top, the first cell alone gave (+2/+1) at 0.41 eV; (+1/0) at 0.80 eV. A still larger cell might move the formation energy by up to as much again, either way.", "No negative state was found to be stable in the gap (though the crossing (0/−1) lies only 0.09 eV inside the conduction band).", "At a charge of +2, it has 4 B at 2.08 to 2.19 Å and 6 P at 2.40 to 2.49 Å. At a charge of +1, with one unpaired electron and 41% of the atoms' spin on one W, it has 4 B at 2.06 to 2.20 Å and 6 P at 2.41 to 2.46 Å. At a charge of 0, it has 4 B at 2.08 to 2.17 Å and 6 P at 2.37 to 2.48 Å.", "From its element at 0 K, whatever else that would form, it costs 0.32 eV less.", "At a charge of +1 the defect can capture an electron from the conduction-band bottom, which frees 1.16 eV. The atoms then move, by 2.4 amu^½ Å in mass-weighted distance, and give 0.33 eV to phonons. By the forces that set off that motion, the phonons' mean energy is 29 meV. Any error in HSE06's gap passes into these energies. This isn't the light of a transition within W's own d or f shells, which wasn't calculated. In our tests of an earlier version of this method in GaN, emission peaks were 0.15 to 0.9 eV too low, or 4 to 26% of its gap. In r²SCAN a larger supercell with four k-points makes the relaxation energy 33% lower. If the defect's level is nearly degenerate, those four can hide a real Jahn–Teller distortion, and that cell's value may itself be too low. Neither cell's value is known to be right. This capture's own is the first cell's, so it and the distance, Huang–Rhys factor, barrier and emission that go with it can't be trusted. The zero-phonon line doesn't depend on it.", "Where W has a partly filled d or f shell, its levels are less sure, since r²SCAN misplaces such a shell.", "These numbers aren't settled, and are only for information. With the Fermi level at the valence-band top, the formation energy came out at 9.00 eV at a charge of +4.", "With the Fermi level at the valence-band top, the formation energy is 12.62 eV at a charge of −2. By these runs that charge is never stable, and in a larger cell the defect may not keep it.", "At a charge of +3, where it isn't stable, the last carriers may be the band's own, which only so small a cell holds near the defect. The size correction reaches 2.8 eV in the first supercell, so the energy at a charge of +3 is less sure. The level (+2/+1) lies inside r²SCAN's own valence band, and would leave the gap if it moved with that edge to HSE06's.", "The chemical potentials rest on energies at 0 K in r²SCAN, by our DFT code, of the elements, the host and any competing phases, each relaxed within its symmetry and searched for lower magnetic states in small cells. Those phases were picked from lists of known and predicted crystals by earlier calculations and learned potentials' estimates, so one may have been missed. Unmeasured cells that seem to be only the host with a little of the guest weren't counted."], "on HSE06": ["Our DFT code then relaxed the perfect cell and eight of the defect's structures in HSE06, on the same lattice. The perfect cell's atoms hardly moved. The valence-band top is the perfect cell's highest level, moved by HSE06's step from its k-point to the true top, and the gap of 2.0 eV is HSE06's by our DFT code.", "At each structure's end our DFT code searched for a lower electronic state, with the net spin free. The atoms were held in that search, so it can miss a state that is lower only once they have moved. At a charge of +4 the state that counts is that search's, with no net spin, and lies 0.08 eV below the state with two unpaired electrons from which the search began, which is part of its gain on relaxing. At a charge of −2 it found a state 0.13 eV lower, with a net moment of 0.0 μB, which isn't counted, since a carrier is in a band or a wide orbital there, which gains too much by exchange with itself in so small a cell.", "With r²SCAN, VASP also relaxed the states that are stable or nearly so in a larger supercell, of 128 atoms whose images lie 12.8 Å apart, and corrected them likewise. That changed their energies by −0.06 eV at +2, −0.13 eV at +1, −0.12 eV at 0 and −0.24 eV at −1. In that cell they and the perfect crystal were last relaxed with four k-points in place of one, which by itself changed their energies by up to 0.11 eV. HSE06 wasn't run in that cell, and its energies at those charges are given the same changes. Any other charge takes the change of the nearest one that was repeated.", "As the Fermi level rises through the gap, the defect's charge goes from +2 to +1, then 0. (+2/+1) lies 0.25 eV above the valence-band top and 1.71 eV below the conduction-band bottom. (+1/0) lies 0.75 eV above the valence-band top and 1.21 eV below the conduction-band bottom. No negative state was found to be stable in the gap (though the crossing (0/−1) lies only 0.12 eV inside the conduction band).", "Counting from the valence-band top, the study from r²SCAN's energies, in the same gap, has (+2/+1) at 0.35 eV; (+1/0) at 0.80 eV.", "At a charge of +2, it has 4 B at 2.07 to 2.18 Å and 6 P at 2.38 to 2.50 Å. At a charge of +1, with one unpaired electron, it has 4 B at 2.05 to 2.21 Å and 6 P at 2.40 to 2.45 Å. At a charge of 0, it has 4 B at 2.07 to 2.16 Å and 6 P at 2.39 to 2.47 Å.", "The defect's own relaxation in HSE06 gained 0.09 eV at +4, 0.01 eV at +3, 0.01 eV at +2, 0.01 eV at +1, 0.01 eV at 0, 0.01 eV at −1 and 0.01 eV at −2.", "At a charge of +1 the defect can capture an electron from the conduction-band bottom, which frees 1.21 eV. The atoms then move, by 2.4 amu^½ Å in mass-weighted distance, and give 0.30 eV to phonons. By the forces that set off that motion, the phonons' mean energy is 28 meV. Any error in HSE06's gap passes into these energies. This isn't the light of a transition within W's own d or f shells, which wasn't calculated. This hybrid's light, as it's calculated here, wasn't checked against measurement. In r²SCAN a larger supercell with four k-points makes the relaxation energy 33% lower. If the defect's level is nearly degenerate, those four can hide a real Jahn–Teller distortion, and that cell's value may itself be too low. Neither cell's value is known to be right. This capture's own is the first cell's, so it and the distance, Huang–Rhys factor, barrier and emission that go with it can't be trusted. The zero-phonon line doesn't depend on it.", "Where W has a partly filled d or f shell, its levels are less sure, since its starting structures and spins come from semilocal functionals, and a hybrid too can misplace such a shell. That near the valence-band top, and at so high a charge, (+2/+1) may not lie in the gap at all, given the error of the correction for the cell's size."], "on DD-RSH-CAM": ["Our DFT code then relaxed the perfect cell and eight of the defect's structures in DD-RSH-CAM, on the same lattice. The perfect cell's atoms hardly moved. The valence-band top is the perfect cell's highest level, moved by DD-RSH-CAM's step from its k-point to the true top, and the gap of 2.0 eV is DD-RSH-CAM's by our DFT code. DD-RSH-CAM's share of exact exchange falls from 100% at short range to 11% at long range, which is the inverse of the crystal's electronic permittivity, and is half way between at 0.3 Å.", "At each structure's end our DFT code searched for a lower electronic state, with the net spin free. The atoms were held in that search, so it can miss a state that is lower only once they have moved. At a charge of +4 the state that counts is that search's, with no net spin, and lies 0.08 eV below the state with two unpaired electrons from which the search began, which is part of its gain on relaxing. At a charge of −2 the state that counts is that search's, with no net spin, and lies 0.29 eV below the state with two unpaired electrons from which the search began, which is part of its gain on relaxing.", "With r²SCAN, VASP also relaxed the states that are stable or nearly so in a larger supercell, of 128 atoms whose images lie 12.8 Å apart, and corrected them likewise. That changed their energies by −0.06 eV at +2, −0.13 eV at +1, −0.12 eV at 0 and −0.24 eV at −1. In that cell they and the perfect crystal were last relaxed with four k-points in place of one, which by itself changed their energies by up to 0.11 eV. DD-RSH-CAM wasn't run in that cell, and its energies at those charges are given the same changes. Any other charge takes the change of the nearest one that was repeated.", "As the Fermi level rises through the gap, the defect's charge goes from +2 to +1, then 0. (+2/+1) lies 0.25 eV above the valence-band top and 1.70 eV below the conduction-band bottom. (+1/0) lies 0.76 eV above the valence-band top and 1.20 eV below the conduction-band bottom. No negative state was found to be stable in the gap (though the crossing (0/−1) lies only 0.11 eV inside the conduction band).", "Counting from the valence-band top, the study from r²SCAN's energies, in HSE06's gap of 2.0 eV, has (+2/+1) at 0.35 eV; (+1/0) at 0.80 eV. That puts (+2/+1) 1.61 eV and (+1/0) 1.16 eV below HSE06's conduction-band bottom.", "At a charge of +2, it has 4 B at 2.07 to 2.18 Å and 6 P at 2.38 to 2.49 Å. At a charge of +1, with one unpaired electron, it has 4 B at 2.05 to 2.20 Å and 6 P at 2.40 to 2.45 Å. At a charge of 0, it has 4 B at 2.07 to 2.16 Å and 6 P at 2.39 to 2.46 Å.", "The defect's own relaxation in DD-RSH-CAM gained 0.08 eV at +4, 0.00 eV at +3, 0.01 eV at +2, 0.01 eV at +1, 0.01 eV at 0, 0.01 eV at −1 and 0.30 eV at −2.", "At a charge of +1 the defect can capture an electron from the conduction-band bottom, which frees 1.20 eV. The atoms then move, by 2.3 amu^½ Å in mass-weighted distance, and give 0.27 eV to phonons. By the forces that set off that motion, the phonons' mean energy is 29 meV. Any error in DD-RSH-CAM's gap passes into these energies. This isn't the light of a transition within W's own d or f shells, which wasn't calculated. This hybrid's light, as it's calculated here, wasn't checked against measurement. In r²SCAN a larger supercell with four k-points makes the relaxation energy 33% lower. If the defect's level is nearly degenerate, those four can hide a real Jahn–Teller distortion, and that cell's value may itself be too low. Neither cell's value is known to be right. This capture's own is the first cell's, so it and the distance, Huang–Rhys factor, barrier and emission that go with it can't be trusted. The zero-phonon line doesn't depend on it.", "Where W has a partly filled d or f shell, its levels are less sure, since its starting structures and spins come from semilocal functionals, and a hybrid too can misplace such a shell. That near the valence-band top, and at so high a charge, (+2/+1) may not lie in the gap at all, given the error of the correction for the cell's size."]}, "run_times": ["HSE06 single point, with a search for lower states, in our DFT code, 2 runs (54 to 55 atoms): 46 to 59 s each on 8 vCPUs (AMD EPYC).", "HSE06 relaxation, with a search for lower states, in our DFT code, 10 runs (54 to 55 atoms): 23 to 1,143 s each on 8 vCPUs (AMD EPYC, Intel Xeon).", "HSE06 band edges of the host in our DFT code (2 atoms): 7 s on 16 vCPUs (AMD EPYC).", "DD-RSH-CAM single point, with a search for lower states, in our DFT code, 2 runs (54 to 55 atoms): 37 to 90 s each on 8 vCPUs (AMD EPYC).", "DD-RSH-CAM relaxation, with a search for lower states, in our DFT code, 10 runs (54 to 55 atoms): 27 to 509 s each on 8 vCPUs (AMD EPYC, Intel Xeon).", "DD-RSH-CAM band edges of the host in our DFT code (2 atoms): 8 s on 16 vCPUs (AMD EPYC).", "HSE06 single point of a reference in our DFT code (1 atoms): 14 s on 8 vCPUs (AMD EPYC).", "r²SCAN single point, with a search for lower states, in our DFT code, 4 runs (54 to 55 atoms): 22 to 46 s each on 8 vCPUs (AMD EPYC).", "r²SCAN single point of a reference in our DFT code (1 atoms): 4 s on 8 vCPUs (AMD EPYC).", "G₀W₀ of the host in our DFT code (2 atoms): 6 s on 16 vCPUs (AMD EPYC).", "G₀W₀ of a doped supercell in our DFT code, 2 runs (55 atoms): 20 to 21 s each on 16 vCPUs (AMD EPYC)."]}